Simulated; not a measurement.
{"material": "amorphous Hf₇₁Mg₁₆Ti₁₃ oxide", "family": "amorphous high-κ oxides", "design": {"base": "Hf", "second": "Mg", "second_percent": 16, "third": "Ti", "third_percent": 13, "fourth": null, "fourth_percent": 0, "nitrogen": 0}, "nominal_atomic_percent": {"Hf": 25.0, "Mg": 5.63, "O": 64.79, "Ti": 4.58}, "method": "One cell of this glass, which learned potentials quenched from the melt and DFT then relaxed. One cell's values scatter about the glass's. Springs kept the hot anions from pairing. So fast a quench leaves more disorder than a real glass has, and the composition may really crystallise or unmix. VASP then calculated the cells in r²SCAN+rVV10 at one k-point, without spin. A cell counts as relaxed if no force is over 0.15 eV/Å. A learned potential proposes how the ions follow a strain or a field, and directions in which it slides are pinned. That can leave one cell's modulus a fifth too high. The moduli are Voigt's averages, an upper bound. Neighbours are counted within 1.32 times the cation's usual distance to its three nearest anions, and their means are over the cations. The mean bond length averages each kind of bond's median. The formation energy is from the elements' crystals and molecules, whose runs had their own cutoff and k-meshes, with no correction. The electrons' responses are plain r²SCAN's. The spectrum is of independent electrons on a finer mesh, with the empty bands raised by HSE06's shift. Tauc's line is fitted where α is 30,000 to 200,000 per cm, and no gap is given where it ends well below the cells' lowest transitions. The index is at 633 nm, from ε∞ in a finite field, with that spectrum's dispersion.", "check_against_measurements": {"summary": "Against measurements on dense films and bulk glasses of oxides and oxynitrides, this method's mean error, and its root-mean-square error in a change, were: density 1% low and 5% (45 cases); Young's modulus 18% low and 21% (29 cases); index 1% high and 3% (34 cases); dielectric constant κ 3% low and 37% (76 cases); Tauc gap 13% low and 23% (31 cases, and 1 with no value). Over amorphous materials of all sorts, they were 1% high and 2% for 50 bond lengths, and 1% high and 13% for 53 coordination numbers. No formation energy or thermal conductivity was compared.", "properties": {"density": {"bar": "met", "least_change_taken_as_resolved": "12%"}, "Young's modulus": {"bar": "missed, with an error in a change of 21% (23% among films), against a bar of 11% and 64% for predicting no change", "least_change_taken_as_resolved": "26%"}, "refractive index": {"bar": "missed, with an error in a change of 4.1% among films, against a bar of 3.5% and 19% for predicting no change", "least_change_taken_as_resolved": "7%"}, "dielectric constant κ": {"bar": "missed, with an error in a change of 37% (45% among films), against a bar of 15% and 90% for predicting no change", "least_change_taken_as_resolved": "57%"}, "Tauc gap": {"bar": "missed, with an error in a change of 23%, against a bar of 9% and 39% for predicting no change", "least_change_taken_as_resolved": "26%"}, "mean bond length": {"bar": "missed, with an error in a change of 2.7% among films, against a bar of 2% and 22% for predicting no change", "least_change_taken_as_resolved": "4%"}, "mean coordination number": {"bar": "missed, with an error in a change of 13% (15% among films), against a bar of 10% and 69% for predicting no change", "least_change_taken_as_resolved": "17%"}}}, "atoms_in_the_cell": {"Hf": 25, "Mg": 6, "O": 64, "Ti": 4}, "density_g_per_cm3": 8.096, "youngs_modulus_gpa": 152.352, "mean_coordination": 6.086, "mean_bond_length_angstrom": 2.08, "formation_energy_ev_per_atom": -3.595, "bulk_modulus_gpa": 137.459, "shear_modulus_gpa": 57.916, "failures": [], "structure_from_the_learned_potential": {"cubic_cell_side_angstrom": 10.639, "positions_angstrom": {"Hf": [[3.141, 8.528, 8.091], [1.296, 5.727, 7.193], [8.871, 4.484, 2.636], [6.165, 10.342, 4.415], [3.883, 3.82, 6.699], [6.368, 9.364, 1.46], [8.342, 8.152, 9.848], [3.732, 4.651, 3.588], [6.455, 6.549, 3.837], [5.885, 2.154, 1.188], [0.825, 2.882, 1.405], [1.644, 9.984, 2.59], [6.442, 2.84, 8.466], [0.774, 3.553, 4.712], [9.024, 5.94, 5.509], [8.837, 1.004, 9.898], [0.824, 8.196, 10.163], [9.536, 3.315, 7.53], [8.721, 1.23, 2.631], [9.399, 8.699, 2.796], [6.035, 5.638, 0.53], [6.647, 6.382, 7.662], [6.19, 9.708, 8.107], [3.261, 7.905, 4.529], [3.622, 0.719, 6.164]], "Mg": [[8.533, 0.823, 6.243], [9.396, 5.029, 9.903], [0.762, 0.322, 8.043], [0.594, 0.549, 5.03], [3.756, 1.484, 3.122], [6.686, 2.975, 4.98]], "O": [[1.937, 6.888, 8.852], [9.775, 1.323, 8.115], [7.473, 5.775, 1.958], [10.34, 2.151, 5.765], [7.048, 0.882, 8.766], [10.045, 1.542, 0.793], [0.372, 8.764, 1.487], [4.992, 5.712, 2.379], [4.2, 10.272, 7.922], [7.311, 6.248, 9.734], [1.85, 10.377, 6.473], [5.35, 0.316, 2.353], [7.608, 2.927, 2.209], [3.232, 8.736, 2.478], [7.515, 0.729, 0.914], [4.627, 6.475, 4.77], [2.08, 3.78, 0.197], [2.307, 0.589, 4.023], [0.216, 4.588, 8.63], [2.754, 9.288, 10.083], [9.95, 6.948, 9.96], [2.846, 4.714, 8.167], [8.371, 5.238, 7.383], [2.522, 2.43, 5.98], [2.701, 6.38, 3.093], [4.957, 3.954, 5.011], [5.023, 7.775, 8.039], [10.511, 4.584, 6.227], [4.784, 2.148, 7.395], [4.088, 5.699, 10.579], [10.174, 2.714, 3.135], [5.601, 4.63, 7.751], [4.618, 3.067, 2.398], [10.333, 10.589, 3.23], [8.452, 3.165, 9.338], [2.07, 3.437, 3.085], [8.173, 8.292, 1.26], [7.65, 2.693, 6.796], [10.094, 4.371, 1.018], [7.694, 1.346, 4.411], [6.622, 9.32, 10.068], [10.455, 7.102, 6.491], [2.219, 0.927, 1.343], [8.702, 7.283, 3.935], [2.013, 1.279, 9.138], [6.088, 3.687, 10.465], [4.981, 1.308, 4.762], [7.073, 6.802, 5.772], [6.876, 10.247, 6.286], [9.924, 9.953, 5.995], [9.631, 9.738, 9.861], [2.344, 4.9, 5.492], [1.938, 6.754, 0.608], [4.715, 1.29, 10.419], [1.195, 8.682, 4.347], [5.252, 7.719, 0.91], [10.289, 5.149, 3.926], [0.918, 8.998, 8.214], [6.008, 8.439, 3.385], [2.437, 7.566, 6.411], [7.657, 8.236, 7.97], [4.306, 9.505, 5.212], [7.693, 4.692, 4.404], [7.848, 9.984, 3.03]], "Ti": [[2.468, 5.282, 9.973], [0.581, 8.772, 6.231], [3.059, 0.548, 10.274], [3.521, 7.06, 1.549]]}}, "structure_relaxed_by_dft": {"cubic_cell_side_angstrom": 10.61, "positions_angstrom": {"Hf": [[3.122, 8.494, 8.069], [1.293, 5.718, 7.164], [8.861, 4.48, 2.632], [6.149, 10.324, 4.406], [3.879, 3.826, 6.693], [6.359, 9.333, 1.469], [8.294, 8.11, 9.835], [3.719, 4.655, 3.597], [6.449, 6.521, 3.822], [5.883, 2.143, 1.2], [0.84, 2.855, 1.416], [1.656, 9.973, 2.543], [6.411, 2.821, 8.46], [0.789, 3.516, 4.719], [9.005, 5.913, 5.498], [8.808, 0.984, 9.877], [0.785, 8.202, 10.114], [9.506, 3.298, 7.52], [8.707, 1.225, 2.627], [9.395, 8.674, 2.81], [5.997, 5.608, 0.529], [6.624, 6.364, 7.638], [6.161, 9.68, 8.087], [3.252, 7.9, 4.507], [3.607, 0.73, 6.151]], "Mg": [[8.517, 0.824, 6.219], [9.383, 4.998, 9.891], [0.77, 0.346, 7.986], [0.587, 0.518, 4.984], [3.76, 1.507, 3.128], [6.663, 2.965, 4.979]], "O": [[1.911, 6.888, 8.822], [9.73, 1.29, 8.086], [7.442, 5.751, 1.948], [10.317, 2.113, 5.755], [7.022, 0.871, 8.749], [10.024, 1.528, 0.791], [0.374, 8.747, 1.48], [4.979, 5.706, 2.384], [4.172, 10.241, 7.908], [7.266, 6.233, 9.705], [1.833, 10.347, 6.424], [5.349, 0.335, 2.363], [7.598, 2.919, 2.188], [3.245, 8.729, 2.471], [7.498, 0.706, 0.92], [4.605, 6.472, 4.765], [2.076, 3.738, 0.181], [2.307, 0.592, 3.997], [0.236, 4.575, 8.621], [2.723, 9.272, 10.052], [9.913, 6.916, 9.935], [2.846, 4.735, 8.149], [8.352, 5.217, 7.38], [2.499, 2.435, 5.966], [2.678, 6.375, 3.081], [4.956, 3.967, 5.009], [4.997, 7.739, 8.009], [10.489, 4.551, 6.219], [4.76, 2.14, 7.381], [4.045, 5.65, 10.579], [10.15, 2.707, 3.143], [5.583, 4.613, 7.737], [4.628, 3.085, 2.399], [10.325, 10.576, 3.198], [8.441, 3.137, 9.336], [2.084, 3.409, 3.083], [8.156, 8.277, 1.273], [7.629, 2.687, 6.79], [10.087, 4.348, 1.022], [7.677, 1.356, 4.398], [6.584, 9.295, 10.048], [10.423, 7.073, 6.476], [2.206, 0.945, 1.308], [8.672, 7.225, 3.899], [2.034, 1.295, 9.063], [6.086, 3.666, 10.438], [4.972, 1.333, 4.761], [7.06, 6.782, 5.752], [6.851, 10.236, 6.278], [9.866, 9.907, 5.919], [9.607, 9.688, 9.843], [2.352, 4.896, 5.476], [1.918, 6.742, 0.599], [4.718, 1.293, 10.371], [1.175, 8.671, 4.312], [5.236, 7.681, 0.892], [10.284, 5.134, 3.929], [0.898, 8.992, 8.168], [5.991, 8.415, 3.377], [2.415, 7.556, 6.381], [7.625, 8.216, 7.948], [4.303, 9.493, 5.203], [7.682, 4.665, 4.397], [7.842, 9.951, 3.052]], "Ti": [[2.418, 5.265, 9.949], [0.564, 8.743, 6.196], [3.064, 0.559, 10.215], [3.502, 7.04, 1.535]]}}, "run_times": ["melt and quench on the learned potential PET-MAD-S 1.6 (with VASP's single points, to correct its pressure), 6 runs (99 to 102 atoms): 3,311 to 8,862 s each on 4 vCPUs (AMD EPYC, Intel Xeon).", "r²SCAN+rVV10 relaxation in VASP, 6 runs (99 to 102 atoms): 427 to 1,052 s each on 16 vCPUs (AMD EPYC, Intel Xeon).", "r²SCAN response to a field in VASP, 4 runs (99 to 102 atoms): 798 to 1,708 s each on 16 vCPUs (AMD EPYC, Intel Xeon).", "r²SCAN+rVV10 force constants in VASP, 4 runs (99 to 102 atoms): 772 to 1,801 s each on 16 vCPUs (AMD EPYC).", "r²SCAN+rVV10 elastic constants in VASP, 6 runs (99 to 102 atoms): 971 to 6,017 s each on 16 vCPUs (AMD EPYC, Intel Xeon).", "HSE06 levels in VASP, 4 runs (99 to 102 atoms): 293 to 337 s each on 16 vCPUs (AMD EPYC).", "r²SCAN optical spectrum in VASP, 4 runs (99 to 102 atoms): 707 to 1,255 s each on 16 vCPUs (AMD EPYC, Intel Xeon)."]}